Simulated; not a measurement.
{"material": "monolayer ZrNCl on NbS₂", "family": "contacts to monolayer semiconductors", "design": {"channel": "ZrNCl", "contact": "NbS2", "face": null}, "system": "monolayer ZrNCl on NbS₂", "channel": "ZrNCl", "contact": "NbS₂", "contact_structure": "2H", "contact_face": "(0001)", "method": "One unstrained sheet on a slab of the contact, relaxed in r²SCAN+rVV10 by our DFT code, with 0.1 eV of Gaussian smearing, from a structure that the learned potential PET-MAD had chosen and relaxed. The free sheet's HSE06 band edges, with spin–orbit shifts from r²SCAN in VASP, are placed by the electrostatic potential at the sheet's innermost atoms. The values are the cells' weighted mean.", "check_against_measurements": {"summary": "Against published spectra of 18 monolayers on clean conductors (such as those of Bruix et al.), hole barriers were 0.20 eV off (root mean square, and 0.64 at worst), and the change from one channel to another 0.13 eV off, while three monolayer transistors' electron barriers (Xing et al. and Liu et al.) were 0.16 to 0.63 eV under the calculated ones. The change from one contact to another is much less sure: in those spectra it was 0.23 eV off, no better than predicting no change (0.20), and in devices, mostly of thicker flakes that were calculated as one sheet, it was 0.34 eV off against 0.42, a gain that rests on one laboratory's series, with only 5 of 14 large calculated changes measured at half their size or more. One more measured contact gave no result, as its relaxation didn't settle. A later comparison, with one spectrum each of MoSSe, WSSe, PtTe₂, phosphorene, arsenene and PbI₂ (such as that of Sakano et al.), was worse: their hole barriers were 0.38 eV off (0.73 for phosphorene), and a change of channel 0.41 eV, against 0.73 for predicting none. Beyond those, only the dichalcogenides of Mo and W, PtSe₂, InSe and GaSe were compared. The other properties, the metallic compounds and most of the other contacts weren't.", "properties": {"electron barrier": {"bar": "missed, with an error of 0.23 eV in a change of contact in spectra, against 0.20 for predicting no change, though it met the bar in devices and, over all the spectra, for a change of channel", "least_change_taken_as_resolved": "0.45 eV"}, "hole barrier": {"bar": "missed, with an error of 0.23 eV in a change of contact in spectra, against 0.20 for predicting no change, though it met the bar in devices and, over all the spectra, for a change of channel", "least_change_taken_as_resolved": "0.45 eV"}}, "failed": {"a barrier's change between two contacts, against spectra": "an error in a change of 0.23 eV, against a bar of 0.40 and 0.20 for predicting no change, though it beat that against devices"}}, "limits": "This is an ideal, clean and static contact to an undoped sheet, unlike a metal that is evaporated straight onto one. The free sheet's edges are moved rigidly, which leaves out the contact's screening of the gap and the mixing of their states. Barriers read from transistors can be far lower. Only pure Fe, Co and Ni have spin, and no charge density wave is looked for, though a contact's free top layer can relax into one. The sheet can shift one thin slab's work function by up to about 0.3 eV.", "definitions": "The electron barrier is the sheet's conduction edge less the Fermi level, and the hole barrier the Fermi level less its valence edge. The spacing is between the two facing planes of atoms. The work of separation parts the two without letting either relax.", "free_sheet": {"structure": "β", "lattice_A": [3.604, 3.604], "ionisation_energy_eV": 7.379, "electron_affinity_eV": 4.498}, "values": {"electron_barrier_eV": 1.637, "hole_barrier_eV": 1.244, "work_function_of_slab_underside_eV": 6.284, "vacuum_level_change_on_adding_sheet_eV": -0.134, "rigid_work_of_separation_J_per_m2": 0.242, "spacing_between_outer_planes_A": 3.285}, "cells": [{"contact_thickness": "2 layers", "contact_strains": [0.0369, 0.0369], "area_A2": 134.96, "weight": 0.423, "values": {"electron_barrier_eV": 1.725, "hole_barrier_eV": 1.156, "work_function_of_slab_underside_eV": 6.359, "vacuum_level_change_on_adding_sheet_eV": -0.122, "rigid_work_of_separation_J_per_m2": 0.228, "spacing_between_outer_planes_A": 3.296}, "largest_force_eV_per_A": 0.032, "structure_from_learned_potential": {"cell_A": [[0.0, 12.483, 0.0], [-10.811, -6.242, 0.0], [0.0, 0.0, 32.7]], "symbols": ["Zr", "Zr", "N", "N", "Cl", "Cl", "Zr", "Zr", "N", "N", "Cl", "Cl", "Zr", "Zr", "N", "N", "Cl", "Cl", "Zr", "Zr", "N", "N", "Cl", "Cl", "Zr", "Zr", "N", "N", "Cl", "Cl", "Zr", "Zr", "N", "N", "Cl", "Cl", "Zr", "Zr", "N", "N", "Cl", "Cl", "Zr", "Zr", "N", "N", "Cl", "Cl", "Zr", "Zr", "N", "N", "Cl", "Cl", "Zr", "Zr", "N", "N", "Cl", "Cl", "Zr", "Zr", "N", "N", "Cl", "Cl", "Zr", "Zr", "N", "N", "Cl", "Cl", "S", "S", "S", "S", "S", "S", "S", "S", "S", "S", "S", "S", "S", "Nb", "Nb", "Nb", "Nb", "Nb", "Nb", "Nb", "Nb", "Nb", "Nb", "Nb", "Nb", "Nb", "S", "S", "S", "S", "S", "S", "S", "S", "S", "S", "S", "S", "S", "S", "S", "S", "S", "S", "S", "S", "S", "S", "S", "S", "S", "S", "Nb", "Nb", "Nb", "Nb", "Nb", "Nb", "Nb", "Nb", "Nb", "Nb", "Nb", "Nb", "Nb", "S", "S", "S", "S", "S", "S", "S", "S", "S", "S", "S", "S", "S"], "positions_A": [[-14.864, 4.275, 23.895], [-13.063, 5.315, 21.275], [-14.863, 4.272, 21.727], [-13.062, 5.315, 23.444], [-14.867, 6.356, 25.699], [-14.867, 6.349, 19.475], [-11.258, 4.276, 23.898], [-9.458, 5.318, 21.275], [-11.258, 4.275, 21.732], [-9.456, 5.317, 23.444], [-11.262, 6.357, 25.7], [-11.266, 6.356, 19.488], [-13.062, 7.398, 23.896], [-11.262, 8.437, 21.271], [-13.064, 7.396, 21.728], [-11.261, 8.436, 23.442], [-13.064, 9.476, 25.7], [-13.067, 9.474, 19.469], [-14.862, 10.518, 23.895], [-13.062, 11.557, 21.268], [-14.863, 10.517, 21.725], [-13.061, 11.555, 23.441], [-14.864, 12.597, 25.7], [-14.856, 12.598, 19.467], [-9.457, 7.399, 23.896], [-7.656, 8.437, 21.268], [-9.458, 7.399, 21.728], [-7.654, 8.437, 23.44], [-9.459, 9.477, 25.698], [-9.463, 9.48, 19.469], [-11.259, 10.518, 23.894], [-9.458, 11.558, 21.267], [-11.26, 10.516, 21.725], [-9.457, 11.556, 23.439], [-11.26, 12.596, 25.699], [-11.251, 12.598, 19.472], [-13.06, 13.637, 23.896], [-11.258, 14.678, 21.274], [-13.059, 13.635, 21.727], [-11.258, 14.676, 23.443], [-13.063, 15.718, 25.7], [-13.054, 15.713, 19.484], [-5.852, 7.398, 23.895], [-4.051, 8.435, 21.27], [-5.852, 7.396, 21.725], [-4.05, 8.434, 23.442], [-5.856, 9.477, 25.698], [-5.852, 9.475, 19.466], [-7.655, 10.518, 23.892], [-5.854, 11.557, 21.267], [-7.655, 10.517, 21.722], [-5.854, 11.557, 23.44], [-7.658, 12.597, 25.698], [-7.652, 12.601, 19.466], [-9.455, 13.638, 23.895], [-7.655, 14.68, 21.27], [-9.454, 13.638, 21.726], [-7.654, 14.68, 23.441], [-9.459, 15.718, 25.7], [-9.452, 15.727, 19.485], [-5.854, 13.639, 23.894], [-4.054, 14.679, 21.269], [-5.854, 13.638, 21.724], [-4.053, 14.679, 23.442], [-5.856, 15.719, 25.7], [-5.855, 15.726, 19.468], [-7.653, 16.761, 23.896], [-5.854, 17.801, 21.269], [-7.653, 16.762, 21.728], [-5.852, 17.8, 23.442], [-7.656, 18.841, 25.7], [-7.659, 18.85, 19.476], [0.004, 0.009, 16.056], [-0.829, 3.372, 16.084], [-3.321, 0.982, 16.076], [-5.822, -1.417, 16.085], [-8.314, -3.836, 16.082], [-1.678, 6.742, 16.082], [-4.163, 4.335, 16.094], [-6.664, 1.933, 16.084], [-9.161, -0.467, 16.085], [-2.5, 10.111, 16.061], [-4.995, 7.7, 16.087], [-7.492, 5.283, 16.075], [-9.998, 2.893, 16.06], [-1.385, 1.456, 14.553], [-2.222, 4.812, 14.57], [-4.716, 2.414, 14.567], [-7.214, 0.009, 14.567], [-9.701, -2.392, 14.566], [-3.058, 8.175, 14.559], [-5.545, 5.77, 14.568], [-8.043, 3.365, 14.554], [-10.544, 0.965, 14.556], [-3.887, -0.941, 14.554], [-6.377, -3.348, 14.567], [-8.865, 6.73, 14.551], [-0.56, 10.574, 14.538], [-0.002, 0.013, 13.029], [-0.835, 3.375, 13.044], [-3.333, 0.976, 13.039], [-5.832, -1.43, 13.044], [-8.317, -3.83, 13.042], [-1.676, 6.727, 13.043], [-4.163, 4.33, 13.05], [-6.657, 1.924, 13.044], [-9.154, -0.475, 13.044], [-2.509, 10.092, 13.032], [-5.0, 7.69, 13.046], [-7.484, 5.285, 13.039], [-9.986, 2.882, 13.031], [-1.94, -0.48, 10.032], [-2.772, 2.881, 10.032], [-5.267, 0.48, 10.032], [-7.762, -1.92, 10.032], [-10.256, -4.321, 10.032], [-3.604, 6.242, 10.032], [-6.098, 3.841, 10.032], [-8.593, 1.44, 10.032], [-0.277, 5.281, 10.032], [-4.435, 9.603, 10.032], [-6.93, 7.202, 10.032], [-9.425, 4.801, 10.032], [-1.109, 8.642, 10.032], [-1.386, 1.44, 8.52], [-2.218, 4.801, 8.52], [-4.712, 2.401, 8.52], [-7.207, 0.0, 8.52], [-9.702, -2.401, 8.52], [-3.049, 8.162, 8.52], [-5.544, 5.762, 8.52], [-8.039, 3.361, 8.52], [-10.534, 0.96, 8.52], [-3.881, -0.96, 8.52], [-6.376, -3.361, 8.52], [-8.87, 6.722, 8.52], [-0.554, 10.563, 8.52], [-1.94, -0.48, 7.0], [-2.772, 2.881, 7.0], [-5.267, 0.48, 7.0], [-7.762, -1.92, 7.0], [-10.256, -4.321, 7.0], [-3.604, 6.242, 7.0], [-6.098, 3.841, 7.0], [-8.593, 1.44, 7.0], [-0.277, 5.281, 7.0], [-4.435, 9.603, 7.0], [-6.93, 7.202, 7.0], [-9.425, 4.801, 7.0], [-1.109, 8.642, 7.0]]}, "structure_after_dft": {"cell_A": [[0.0, 12.483, 0.0], [-10.811, -6.242, 0.0], [0.0, 0.0, 32.7]], "symbols": ["Zr", "Zr", "N", "N", "Cl", "Cl", "Zr", "Zr", "N", "N", "Cl", "Cl", "Zr", "Zr", "N", "N", "Cl", "Cl", "Zr", "Zr", "N", "N", "Cl", "Cl", "Zr", "Zr", "N", "N", "Cl", "Cl", "Zr", "Zr", "N", "N", "Cl", "Cl", "Zr", "Zr", "N", "N", "Cl", "Cl", "Zr", "Zr", "N", "N", "Cl", "Cl", "Zr", "Zr", "N", "N", "Cl", "Cl", "Zr", "Zr", "N", "N", "Cl", "Cl", "Zr", "Zr", "N", "N", "Cl", "Cl", "Zr", "Zr", "N", "N", "Cl", "Cl", "S", "S", "S", "S", "S", "S", "S", "S", "S", "S", "S", "S", "S", "Nb", "Nb", "Nb", "Nb", "Nb", "Nb", "Nb", "Nb", "Nb", "Nb", "Nb", "Nb", "Nb", "S", "S", "S", "S", "S", "S", "S", "S", "S", "S", "S", "S", "S", "S", "S", "S", "S", "S", "S", "S", "S", "S", "S", "S", "S", "S", "Nb", "Nb", "Nb", "Nb", "Nb", "Nb", "Nb", "Nb", "Nb", "Nb", "Nb", "Nb", "Nb", "S", "S", "S", "S", "S", "S", "S", "S", "S", "S", "S", "S", "S"], "positions_A": [[-14.864, 4.272, 23.822], [-13.061, 5.313, 21.206], [-14.863, 4.27, 21.654], [-13.062, 5.314, 23.37], [-14.864, 6.354, 25.625], [-14.87, 6.341, 19.397], [-11.258, 4.273, 23.825], [-9.456, 5.316, 21.207], [-11.258, 4.274, 21.659], [-9.456, 5.316, 23.37], [-11.258, 6.356, 25.626], [-11.271, 6.354, 19.412], [-13.063, 7.395, 23.823], [-11.261, 8.435, 21.202], [-13.065, 7.395, 21.656], [-11.261, 8.436, 23.368], [-13.06, 9.475, 25.626], [-13.071, 9.469, 19.391], [-14.862, 10.516, 23.822], [-13.06, 11.555, 21.198], [-14.863, 10.516, 21.654], [-13.06, 11.555, 23.367], [-14.861, 12.596, 25.626], [-14.855, 12.593, 19.389], [-9.457, 7.397, 23.822], [-7.655, 8.436, 21.198], [-9.459, 7.398, 21.655], [-7.654, 8.436, 23.366], [-9.456, 9.476, 25.624], [-9.466, 9.479, 19.392], [-11.259, 10.516, 23.821], [-9.456, 11.556, 21.197], [-11.26, 10.516, 21.652], [-9.457, 11.556, 23.365], [-11.257, 12.595, 25.625], [-11.246, 12.593, 19.394], [-13.06, 13.634, 23.822], [-11.256, 14.676, 21.205], [-13.058, 13.633, 21.655], [-11.257, 14.676, 23.37], [-13.06, 15.716, 25.626], [-13.05, 15.704, 19.408], [-5.853, 7.395, 23.821], [-4.049, 8.432, 21.2], [-5.852, 7.395, 21.652], [-4.05, 8.433, 23.367], [-5.853, 9.476, 25.624], [-5.852, 9.469, 19.39], [-7.655, 10.516, 23.819], [-5.853, 11.555, 21.197], [-7.655, 10.516, 21.649], [-5.853, 11.556, 23.365], [-7.654, 12.596, 25.624], [-7.65, 12.599, 19.39], [-9.455, 13.636, 23.821], [-7.653, 14.679, 21.2], [-9.453, 13.637, 21.653], [-7.654, 14.679, 23.367], [-9.455, 15.717, 25.626], [-9.447, 15.728, 19.409], [-5.853, 13.636, 23.821], [-4.052, 14.677, 21.199], [-5.853, 13.637, 21.652], [-4.053, 14.678, 23.367], [-5.852, 15.718, 25.625], [-5.854, 15.725, 19.39], [-7.653, 16.759, 23.823], [-5.851, 17.799, 21.199], [-7.652, 16.762, 21.656], [-5.852, 17.799, 23.368], [-7.653, 18.84, 25.625], [-7.66, 18.853, 19.398], [0.011, -0.009, 16.073], [-0.818, 3.359, 16.107], [-3.309, 0.966, 16.098], [-5.818, -1.434, 16.111], [-8.31, -3.852, 16.107], [-1.675, 6.734, 16.103], [-4.157, 4.319, 16.118], [-6.659, 1.912, 16.11], [-9.155, -0.481, 16.111], [-2.496, 10.099, 16.08], [-4.995, 7.687, 16.111], [-7.491, 5.261, 16.098], [-9.996, 2.876, 16.079], [-1.381, 1.446, 14.572], [-2.214, 4.8, 14.596], [-4.718, 2.397, 14.594], [-7.212, -0.007, 14.586], [-9.691, -2.4, 14.585], [-3.058, 8.167, 14.58], [-5.546, 5.764, 14.596], [-8.04, 3.35, 14.575], [-10.533, 0.949, 14.576], [-3.893, -0.953, 14.573], [-6.38, -3.352, 14.586], [-8.861, 6.727, 14.57], [-0.557, 10.563, 14.552], [0.007, 0.006, 13.051], [-0.826, 3.372, 13.074], [-3.323, 0.97, 13.069], [-5.824, -1.439, 13.068], [-8.312, -3.838, 13.067], [-1.673, 6.723, 13.074], [-4.156, 4.322, 13.088], [-6.647, 1.914, 13.074], [-9.147, -0.481, 13.069], [-2.505, 10.087, 13.056], [-4.998, 7.68, 13.077], [-7.478, 5.272, 13.069], [-9.98, 2.872, 13.055], [-1.94, -0.48, 10.138], [-2.772, 2.881, 10.138], [-5.267, 0.48, 10.138], [-7.762, -1.92, 10.138], [-10.256, -4.321, 10.138], [-3.604, 6.242, 10.138], [-6.098, 3.841, 10.138], [-8.593, 1.44, 10.138], [-0.277, 5.281, 10.138], [-4.435, 9.603, 10.138], [-6.93, 7.202, 10.138], [-9.425, 4.801, 10.138], [-1.109, 8.642, 10.138], [-1.386, 1.44, 8.628], [-2.218, 4.801, 8.628], [-4.712, 2.401, 8.628], [-7.207, 0.0, 8.628], [-9.702, -2.401, 8.628], [-3.049, 8.162, 8.628], [-5.544, 5.762, 8.628], [-8.039, 3.361, 8.628], [-10.534, 0.96, 8.628], [-3.881, -0.96, 8.628], [-6.376, -3.361, 8.628], [-8.87, 6.722, 8.628], [-0.554, 10.563, 8.628], [-1.94, -0.48, 7.105], [-2.772, 2.881, 7.105], [-5.267, 0.48, 7.105], [-7.762, -1.92, 7.105], [-10.256, -4.321, 7.105], [-3.604, 6.242, 7.105], [-6.098, 3.841, 7.105], [-8.593, 1.44, 7.105], [-0.277, 5.281, 7.105], [-4.435, 9.603, 7.105], [-6.93, 7.202, 7.105], [-9.425, 4.801, 7.105], [-1.109, 8.642, 7.105]]}}, {"contact_thickness": "2 layers", "contact_strains": [-0.0271, -0.0271], "area_A2": 146.2, "weight": 0.577, "values": {"electron_barrier_eV": 1.572, "hole_barrier_eV": 1.309, "work_function_of_slab_underside_eV": 6.228, "vacuum_level_change_on_adding_sheet_eV": -0.142, "rigid_work_of_separation_J_per_m2": 0.251, "spacing_between_outer_planes_A": 3.277}, "largest_force_eV_per_A": 0.034, "structure_from_learned_potential": {"cell_A": [[-3.604, 12.483, 0.0], [-9.009, -9.363, 0.0], [0.0, 0.0, 33.027]], "symbols": ["Zr", "Zr", "N", "N", "Cl", "Cl", "Zr", "Zr", "N", "N", "Cl", "Cl", "Zr", "Zr", "N", "N", "Cl", "Cl", "Zr", "Zr", "N", "N", "Cl", "Cl", "Zr", "Zr", "N", "N", "Cl", "Cl", "Zr", "Zr", "N", "N", "Cl", "Cl", "Zr", "Zr", "N", "N", "Cl", "Cl", "Zr", "Zr", "N", "N", "Cl", "Cl", "Zr", "Zr", "N", "N", "Cl", "Cl", "Zr", "Zr", "N", "N", "Cl", "Cl", "Zr", "Zr", "N", "N", "Cl", "Cl", "Zr", "Zr", "N", "N", "Cl", "Cl", "Zr", "Zr", "N", "N", "Cl", "Cl", "S", "S", "S", "S", "S", "S", "S", "S", "S", "S", "S", "S", "S", "S", "S", "S", "Nb", "Nb", "Nb", "Nb", "Nb", "Nb", "Nb", "Nb", "Nb", "Nb", "Nb", "Nb", "Nb", "Nb", "Nb", "Nb", "S", "S", "S", "S", "S", "S", "S", "S", "S", "S", "S", "S", "S", "S", "S", "S", "S", "S", "S", "S", "S", "S", "S", "S", "S", "S", "S", "S", "S", "S", "S", "S", "Nb", "Nb", "Nb", "Nb", "Nb", "Nb", "Nb", "Nb", "Nb", "Nb", "Nb", "Nb", "Nb", "Nb", "Nb", "Nb", "S", "S", "S", "S", "S", "S", "S", "S", "S", "S", "S", "S", "S", "S", "S", "S"], "positions_A": [[-15.205, -0.531, 24.223], [-13.404, 0.509, 21.599], [-15.205, -0.531, 22.056], [-13.403, 0.507, 23.768], [-15.209, 1.548, 26.026], [-15.212, 1.558, 19.806], [-17.009, 2.589, 24.222], [-15.208, 3.628, 21.597], [-17.01, 2.587, 22.054], [-15.207, 3.626, 23.767], [-17.01, 4.668, 26.025], [-17.011, 4.671, 19.8], [-18.808, 5.709, 24.221], [-17.007, 6.75, 21.596], [-18.808, 5.707, 22.053], [-17.006, 6.749, 23.766], [-18.809, 7.789, 26.026], [-18.797, 7.792, 19.804], [-13.404, 2.589, 24.222], [-11.602, 3.625, 21.597], [-13.404, 2.588, 22.053], [-11.6, 3.624, 23.768], [-13.406, 4.667, 26.025], [-13.404, 4.666, 19.799], [-15.205, 5.709, 24.22], [-13.403, 6.746, 21.596], [-15.205, 5.707, 22.051], [-13.402, 6.745, 23.766], [-15.206, 7.788, 26.024], [-15.203, 7.79, 19.799], [-17.004, 8.831, 24.221], [-15.205, 9.871, 21.597], [-17.004, 8.831, 22.053], [-15.203, 9.87, 23.767], [-17.008, 10.91, 26.026], [-17.004, 10.922, 19.805], [-11.6, 5.706, 24.222], [-9.799, 6.746, 21.6], [-11.6, 5.704, 22.053], [-9.798, 6.745, 23.769], [-11.604, 7.786, 26.026], [-11.603, 7.777, 19.805], [-13.403, 8.828, 24.221], [-11.604, 9.868, 21.599], [-13.404, 8.827, 22.053], [-11.602, 9.867, 23.768], [-13.405, 10.908, 26.026], [-13.409, 10.908, 19.799], [-15.204, 11.951, 24.222], [-13.404, 12.99, 21.597], [-15.205, 11.952, 22.054], [-13.403, 12.989, 23.768], [-15.208, 14.03, 26.026], [-15.204, 14.037, 19.798], [-7.995, 5.708, 24.223], [-6.195, 6.75, 21.6], [-7.994, 5.706, 22.055], [-6.194, 6.749, 23.769], [-8.0, 7.788, 26.027], [-7.996, 7.79, 19.813], [-9.8, 8.828, 24.223], [-8.001, 9.869, 21.601], [-9.801, 8.826, 22.056], [-8.0, 9.869, 23.769], [-9.803, 10.909, 26.026], [-9.812, 10.905, 19.806], [-11.602, 11.95, 24.222], [-9.804, 12.99, 21.597], [-11.604, 11.948, 22.054], [-9.802, 12.99, 23.768], [-11.604, 14.03, 26.026], [-11.6, 14.027, 19.798], [-13.402, 15.07, 24.222], [-11.601, 16.11, 21.598], [-13.401, 15.069, 22.054], [-11.6, 16.11, 23.768], [-13.405, 17.15, 26.026], [-13.392, 17.144, 19.804], [-2.703, 9.358, 16.421], [-4.968, 7.02, 16.39], [-1.798, 6.249, 16.417], [-7.221, 4.694, 16.394], [-4.06, 3.905, 16.417], [-0.892, 3.133, 16.415], [-9.461, 2.35, 16.424], [-6.303, 1.562, 16.417], [-3.144, 0.772, 16.412], [0.004, 0.0, 16.419], [-8.545, -0.775, 16.418], [-5.388, -1.565, 16.382], [-2.25, -2.355, 16.385], [-7.64, -3.885, 16.386], [-4.504, -4.674, 16.358], [-6.754, -7.001, 16.392], [-3.149, 7.54, 14.823], [-5.405, 5.194, 14.811], [-2.252, 4.422, 14.832], [-7.66, 2.857, 14.827], [-4.5, 2.079, 14.831], [-1.345, 1.303, 14.831], [-9.907, 0.522, 14.839], [-6.753, -0.255, 14.819], [-3.591, -1.037, 14.801], [-4.043, 10.662, 14.822], [-9.01, -2.592, 14.82], [-5.854, -3.374, 14.776], [-6.3, 8.319, 14.78], [-8.112, -5.715, 14.808], [-8.562, 5.98, 14.785], [-10.811, 3.641, 14.827], [-2.696, 9.362, 13.243], [-4.945, 7.011, 13.22], [-1.805, 6.239, 13.24], [-7.207, 4.669, 13.223], [-4.05, 3.895, 13.24], [-0.911, 3.122, 13.238], [-9.463, 2.338, 13.246], [-6.303, 1.565, 13.241], [-3.148, 0.791, 13.236], [-0.001, 0.004, 13.242], [-8.562, -0.772, 13.241], [-5.404, -1.545, 13.215], [-2.24, -2.334, 13.217], [-7.672, -3.895, 13.217], [-4.505, -4.683, 13.197], [-6.771, -7.026, 13.222], [-10.36, -1.3, 10.17], [-3.604, 5.722, 10.17], [-9.46, -4.421, 10.17], [-5.856, 3.381, 10.17], [-2.703, 2.601, 10.17], [-8.559, -7.542, 10.17], [-8.108, 1.04, 10.17], [-4.955, 0.26, 10.17], [-1.802, -0.52, 10.17], [-11.261, 1.82, 10.17], [-7.207, -2.081, 10.17], [-4.054, -2.861, 10.17], [-4.505, 8.842, 10.17], [-6.306, -5.201, 10.17], [-6.757, 6.502, 10.17], [-9.009, 4.161, 10.17], [-3.153, 7.542, 8.588], [-5.406, 5.201, 8.588], [-2.252, 4.421, 8.588], [-7.658, 2.861, 8.588], [-4.505, 2.081, 8.588], [-1.351, 1.3, 8.588], [-9.91, 0.52, 8.588], [-6.757, -0.26, 8.588], [-3.604, -1.04, 8.588], [-4.054, 10.663, 8.588], [-9.009, -2.601, 8.588], [-5.856, -3.381, 8.588], [-6.306, 8.322, 8.588], [-8.108, -5.722, 8.588], [-8.559, 5.982, 8.588], [-10.811, 3.641, 8.588], [-10.36, -1.3, 7.0], [-3.604, 5.722, 7.0], [-9.46, -4.421, 7.0], [-5.856, 3.381, 7.0], [-2.703, 2.601, 7.0], [-8.559, -7.542, 7.0], [-8.108, 1.04, 7.0], [-4.955, 0.26, 7.0], [-1.802, -0.52, 7.0], [-11.261, 1.82, 7.0], [-7.207, -2.081, 7.0], [-4.054, -2.861, 7.0], [-4.505, 8.842, 7.0], [-6.306, -5.201, 7.0], [-6.757, 6.502, 7.0], [-9.009, 4.161, 7.0]]}, "structure_after_dft": {"cell_A": [[-3.604, 12.483, 0.0], [-9.009, -9.363, 0.0], [0.0, 0.0, 33.027]], "symbols": ["Zr", "Zr", "N", "N", "Cl", "Cl", "Zr", "Zr", "N", "N", "Cl", "Cl", "Zr", "Zr", "N", "N", "Cl", "Cl", "Zr", "Zr", "N", "N", "Cl", "Cl", "Zr", "Zr", "N", "N", "Cl", "Cl", "Zr", "Zr", "N", "N", "Cl", "Cl", "Zr", "Zr", "N", "N", "Cl", "Cl", "Zr", "Zr", "N", "N", "Cl", "Cl", "Zr", "Zr", "N", "N", "Cl", "Cl", "Zr", "Zr", "N", "N", "Cl", "Cl", "Zr", "Zr", "N", "N", "Cl", "Cl", "Zr", "Zr", "N", "N", "Cl", "Cl", "Zr", "Zr", "N", "N", "Cl", "Cl", "S", "S", "S", "S", "S", "S", "S", "S", "S", "S", "S", "S", "S", "S", "S", "S", "Nb", "Nb", "Nb", "Nb", "Nb", "Nb", "Nb", "Nb", "Nb", "Nb", "Nb", "Nb", "Nb", "Nb", "Nb", "Nb", "S", "S", "S", "S", "S", "S", "S", "S", "S", "S", "S", "S", "S", "S", "S", "S", "S", "S", "S", "S", "S", "S", "S", "S", "S", "S", "S", "S", "S", "S", "S", "S", "Nb", "Nb", "Nb", "Nb", "Nb", "Nb", "Nb", "Nb", "Nb", "Nb", "Nb", "Nb", "Nb", "Nb", "Nb", "Nb", "S", "S", "S", "S", "S", "S", "S", "S", "S", "S", "S", "S", "S", "S", "S", "S"], "positions_A": [[-15.204, -0.532, 24.109], [-13.402, 0.509, 21.487], [-15.204, -0.53, 21.942], [-13.402, 0.508, 23.655], [-15.206, 1.548, 25.912], [-15.214, 1.56, 19.69], [-17.009, 2.589, 24.108], [-15.206, 3.628, 21.485], [-17.01, 2.589, 21.94], [-15.206, 3.628, 23.653], [-17.007, 4.669, 25.911], [-17.012, 4.671, 19.681], [-18.808, 5.709, 24.108], [-17.006, 6.75, 21.484], [-18.808, 5.708, 21.939], [-17.006, 6.75, 23.653], [-18.807, 7.79, 25.912], [-18.794, 7.792, 19.687], [-13.403, 2.588, 24.108], [-11.6, 3.626, 21.485], [-13.403, 2.589, 21.94], [-11.6, 3.626, 23.654], [-13.404, 4.668, 25.911], [-13.404, 4.666, 19.681], [-15.205, 5.708, 24.107], [-13.402, 6.747, 21.484], [-15.205, 5.708, 21.938], [-13.402, 6.747, 23.653], [-15.204, 7.789, 25.911], [-15.202, 7.789, 19.68], [-17.004, 8.83, 24.108], [-15.203, 9.871, 21.485], [-17.004, 8.832, 21.94], [-15.203, 9.871, 23.654], [-17.006, 10.91, 25.912], [-17.002, 10.924, 19.688], [-11.601, 5.706, 24.108], [-9.798, 6.746, 21.49], [-11.6, 5.705, 21.94], [-9.798, 6.747, 23.655], [-11.601, 7.788, 25.912], [-11.604, 7.774, 19.689], [-13.403, 8.828, 24.108], [-11.603, 9.868, 21.487], [-13.404, 8.828, 21.94], [-11.602, 9.869, 23.655], [-13.403, 10.91, 25.912], [-13.41, 10.907, 19.68], [-15.204, 11.951, 24.109], [-13.403, 12.991, 21.484], [-15.204, 11.953, 21.94], [-13.403, 12.991, 23.655], [-15.205, 14.031, 25.912], [-15.203, 14.037, 19.679], [-7.996, 5.708, 24.109], [-6.193, 6.751, 21.489], [-7.994, 5.707, 21.942], [-6.194, 6.75, 23.655], [-7.997, 7.789, 25.912], [-7.994, 7.789, 19.699], [-9.8, 8.828, 24.11], [-7.999, 9.87, 21.49], [-9.801, 8.827, 21.942], [-7.999, 9.87, 23.656], [-9.8, 10.91, 25.912], [-9.814, 10.905, 19.69], [-11.602, 11.95, 24.109], [-9.802, 12.991, 21.486], [-11.604, 11.949, 21.941], [-9.802, 12.991, 23.654], [-11.601, 14.031, 25.912], [-11.6, 14.026, 19.679], [-13.402, 15.07, 24.109], [-11.6, 16.11, 21.486], [-13.401, 15.07, 21.94], [-11.6, 16.111, 23.655], [-13.402, 17.151, 25.912], [-13.39, 17.142, 19.687], [-2.711, 9.35, 16.429], [-4.971, 7.009, 16.39], [-1.803, 6.235, 16.431], [-7.22, 4.69, 16.394], [-4.06, 3.898, 16.433], [-0.902, 3.13, 16.431], [-9.464, 2.351, 16.433], [-6.295, 1.562, 16.429], [-3.146, 0.774, 16.425], [-0.008, 0.003, 16.43], [-8.544, -0.782, 16.425], [-5.387, -1.566, 16.378], [-2.254, -2.358, 16.381], [-7.646, -3.89, 16.383], [-4.508, -4.679, 16.345], [-6.764, -7.001, 16.392], [-3.139, 7.536, 14.832], [-5.394, 5.171, 14.818], [-2.262, 4.419, 14.838], [-7.659, 2.837, 14.836], [-4.495, 2.08, 14.837], [-1.346, 1.313, 14.837], [-9.913, 0.522, 14.852], [-6.764, -0.24, 14.827], [-3.583, -1.015, 14.808], [-4.027, 10.674, 14.83], [-9.037, -2.586, 14.828], [-5.87, -3.366, 14.781], [-6.285, 8.317, 14.785], [-8.141, -5.72, 14.815], [-8.57, 5.958, 14.791], [-10.82, 3.628, 14.836], [-2.697, 9.356, 13.258], [-4.943, 7.002, 13.236], [-1.807, 6.23, 13.247], [-7.204, 4.666, 13.24], [-4.047, 3.891, 13.242], [-0.917, 3.123, 13.242], [-9.464, 2.339, 13.262], [-6.295, 1.568, 13.25], [-3.145, 0.796, 13.242], [-0.007, 0.008, 13.251], [-8.559, -0.773, 13.257], [-5.398, -1.541, 13.233], [-2.239, -2.334, 13.235], [-7.676, -3.896, 13.235], [-4.506, -4.685, 13.22], [-6.779, -7.025, 13.24], [-10.36, -1.3, 10.34], [-3.604, 5.722, 10.34], [-9.46, -4.421, 10.34], [-5.856, 3.381, 10.34], [-2.703, 2.601, 10.34], [-8.559, -7.542, 10.34], [-8.108, 1.04, 10.34], [-4.955, 0.26, 10.34], [-1.802, -0.52, 10.34], [-11.261, 1.82, 10.34], [-7.207, -2.081, 10.34], [-4.054, -2.861, 10.34], [-4.505, 8.842, 10.34], [-6.306, -5.201, 10.34], [-6.757, 6.502, 10.34], [-9.009, 4.161, 10.34], [-3.153, 7.542, 8.764], [-5.406, 5.201, 8.764], [-2.252, 4.421, 8.764], [-7.658, 2.861, 8.764], [-4.505, 2.081, 8.764], [-1.351, 1.3, 8.764], [-9.91, 0.52, 8.764], [-6.757, -0.26, 8.764], [-3.604, -1.04, 8.764], [-4.054, 10.663, 8.764], [-9.009, -2.601, 8.764], [-5.856, -3.381, 8.764], [-6.306, 8.322, 8.764], [-8.108, -5.722, 8.764], [-8.559, 5.982, 8.764], [-10.811, 3.641, 8.764], [-10.36, -1.3, 7.175], [-3.604, 5.722, 7.175], [-9.46, -4.421, 7.175], [-5.856, 3.381, 7.175], [-2.703, 2.601, 7.175], [-8.559, -7.542, 7.175], [-8.108, 1.04, 7.175], [-4.955, 0.26, 7.175], [-1.802, -0.52, 7.175], [-11.261, 1.82, 7.175], [-7.207, -2.081, 7.175], [-4.054, -2.861, 7.175], [-4.505, 8.842, 7.175], [-6.306, -5.201, 7.175], [-6.757, 6.502, 7.175], [-9.009, 4.161, 7.175]]}}], "run_times": ["starting structure from the learned potential PET-MAD, 2 runs (150 to 174 atoms): 42 to 85 s each on 16 vCPUs (AMD EPYC, Intel Xeon).", "r²SCAN+rVV10 relaxation in our DFT code, 2 runs (150 to 174 atoms): 455 to 1,139 s each on 60 vCPUs (AMD EPYC).", "r²SCAN+rVV10 single point in our DFT code, 2 runs (150 to 174 atoms): 216 to 253 s each on 60 vCPUs (AMD EPYC).", "r²SCAN+rVV10 single points on the whole and its two parts in our DFT code, 2 runs (150 to 174 atoms): 134 to 403 s each on 60 vCPUs (AMD EPYC, Intel Xeon)."]}